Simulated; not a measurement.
{"formula": "VOF3", "space_group": "P2_1/c", "property": "relaxed structure and formation energy", "method": {"name": "r²SCAN+rVV10", "program": "dft", "known_error": "On layered crystals in our tests, it missed measured formation enthalpies by 0.08 eV per atom and volumes by 1.9% on average; but in 131 F-rich crystals, r²SCAN+rVV10, mostly without a U, made every volume smaller than the measured one, by 6% on average. Its competing phases and elements may have used any of our builds. Put on one zero, their energies agreed within 0.13 meV per atom in nine of ten, but about one magnetic run in fifty ended in another state."}, "notes": ["The hull is built from a list of measured and predicted phases of these elements, in the same method. Most of those were relaxed by a learned potential and then loosely by DFT, which in a few left the potential's cell as it was.", "In our tests the cohesive energies of 22 transition metals missed by 0.4 eV per atom on average, and a compound carries its elements' errors in proportion.", "A label such as F1 counts that element's sites, in the structure's order.", "A crystal with this formula and space group has been made, but this one began from another, predicted structure, and needn't have the same arrangement of atoms.", "The formation energy is relative to bcc V, O₂ molecules and F₂ molecules.", "In our tests on thirteen oxides of pentavalent V, the gap in r²SCAN was from 13% narrower than the measured one to 30% wider, and more often wider."], "values": {"formation_energy_eV_per_atom": -2.858, "energy_above_hull_meV_per_atom": 33, "cohesive_energy_eV_per_atom": 4.95, "band_gap_eV": 3.18, "gap_is_direct": false, "least_direct_gap_eV": 3.24, "density_g_per_cm3": 3.5, "volume_Å3_per_atom": 11.76, "magnetic_order": "none", "dimensions_of_bonding": 2, "is_polar": false, "nearest_neighbours_Å": {"V–O": 1.61, "V–F": 1.71}, "neighbours": {"V": "2 O at 1.61 and 2.09 Å and 4 F (3 at 1.71 to 1.86 and 1 at 2.18 Å) [VO₂F₄ octahedron, uneven bonds, angles 75 to 105°]", "O": "2 V at 1.61 and 2.09 Å (142° apart)", "F1": "2 V at 1.86 and 2.18 Å (134° apart)", "F2": "1 V at 1.71 Å", "F3": "1 V at 1.72 Å"}, "shortest_distances_of_other_pairs_Å": {"V–V": 3.5}, "lowest_mixture_of_other_formulas": [{"formula": "V6O5F19", "space_group": "P1", "share_of_atoms": 0.857, "formation_energy_eV_per_atom": -2.917, "structure_is_from": "the Materials Project"}, {"formula": "V2O3F4", "space_group": "C2/c", "share_of_atoms": 0.129, "formation_energy_eV_per_atom": -2.801, "structure_is_from": "our own calculations"}, {"formula": "O2", "space_group": "C2/m", "share_of_atoms": 0.014, "formation_energy_eV_per_atom": -0.068, "structure_is_from": "the Materials Project"}], "energy_above_that_mixture_meV_per_atom": 4}, "measured": ["Measured on VOF3 (phase not stated): density 2.459 g/cm³ (293 K, pycnometry).", "Measured: volume 13.02 Å³/atom (183 K, diffraction)."], "structure": {"cell": {"a": 4.445, "b": 4.615, "c": 12.295, "beta": 111.15}, "sites": [["V", "4e", 0.1979, 0.2038, 0.1772], ["O", "4e", 0.4583, 0.5513, 0.694], ["F", "4e", 0.067, 0.0791, 0.2975], ["F", "4e", 0.1521, 0.578, 0.4256], ["F", "4e", 0.2897, 0.0632, 0.584]], "relaxed_in": "r²SCAN+rVV10", "before_relaxation": {"source": "a calculated one from the Materials Project", "space_group": "P2_1/c", "cell": {"a": 4.602, "b": 4.827, "c": 12.84, "beta": 110.33}, "sites": [["V", "4e", 0.2079, 0.1999, 0.1812], ["O", "4e", 0.4622, 0.5512, 0.6967], ["F", "4e", 0.0663, 0.0915, 0.2949], ["F", "4e", 0.134, 0.5811, 0.4204], ["F", "4e", 0.2973, 0.0716, 0.5893]]}}, "notes_on_the_results": {"notes": ["DFT reaches this structure both by itself and after a learned potential has taken the relaxation's first steps. No distortion of lower symmetry was looked for, except any that an order of spins or orbitals brings, so the crystal may be unstable against one.", "Through its 2 O and 4 F, V shares corners with 4 V (V–O/F–V 134 to 142°).", "The strongest bonds, judged by their lengths, form layers, and the shortest contact between those is F–F at 2.72 Å.", "The crystal lies 33 meV per atom above another structure of this formula, one from our own calculations in space group P2_1/c too but with its atoms arranged differently. That structure has a formation energy of −2.891 eV per atom and 12.7 Å³ per atom, and is listed with 20 atoms in its primitive cell. On its own mesh of k-points, that structure's gap is 3.8 eV in r²SCAN+rVV10.", "No moments survive from a start with parallel spins.", "The band gap is indirect, from Γ to the zone-boundary point k = (0.5, 0, 0). The least direct gap lies at a point near k = (0.25, 0, −0.67). Here k is in the reciprocal axes of the conventional cell."]}, "run_times": {"relaxation_and_ground_state": ["The learned potential PET-OMat, first guess at the structure, which DFT may not use (20 atoms): 16 s on 4 vCPUs (AMD EPYC).", "r²SCAN+rVV10 single point, 2 runs (20 atoms, spin-polarised): 8 s (24 k-points) and 8 s (40 k-points) on 16 vCPUs (AMD EPYC).", "r²SCAN+rVV10 relaxation, 5 runs (20 atoms): from 6 s (40 k-points, 2 steps) to 18 s (24 k-points, 14 steps) on 16 vCPUs (AMD EPYC), summing to 52 s.", "r²SCAN+rVV10 single point with band energies, 3 runs (20 atoms, 40 k-points): from 6 s (bands at 32 k-points) to 12 s (bands at 109 k-points) on 16 vCPUs (AMD EPYC), summing to 24 s.", "Together these used 26 vCPU-minutes."]}}